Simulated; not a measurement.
{"formula": "Pb3Bi(PO4)3", "space_group": "Cc", "property": "relaxed structure and ground state", "method": {"name": "PBE", "program": "VASP 6.6.1", "in_general": "The crystal is relaxed with density functional theory in VASP, a plane-wave PAW code, using PBE, a GGA functional, with spin. DFT starts from a learned potential's guess (PET-MAD or PET-OMat) where that lies near the starting structure, and from the starting structure too where the guess goes far. A few collinear magnetic orders are tried wherever a moment survives, and the relaxation keeps the starting symmetry unless such an order lowers it. All this is at 0 K, for perfectly ordered crystals, without zero-point energy, spin–orbit coupling, a Hubbard U or long-range dispersion forces. VASP gives the energies, forces and stresses, and our own optimiser moves the atoms and the cell, with the stress corrected for the finite cutoff.", "caveats": ["Spin–orbit coupling, which is left out, may narrow this gap. In our tests on 266 insulators with bismuth, pooled over methods from PBE and r²SCAN to hybrids and G₀W₀, it took 0.45 eV off the gap in the median, and up to 1.7.", "The real crystal is cubic, with Pb and Bi mixed on one site. This is an ordered model of it."]}, "structure": {"cell": {"a": 10.591, "b": 14.955, "c": 9.157, "beta": 125.28}, "sites": [["Pb", "4a", 0, 0.0044, 0], ["Pb", "4a", 0.0819, 0.427, 0.855], ["Pb", "4a", 0.1036, 0.2523, 0.1969], ["Bi", "4a", 0.3337, 0.1663, 0.8503], ["P", "4a", 0.2497, 0.37, 0.6027], ["P", "4a", 0.314, 0.0616, 0.4786], ["P", "4a", 0.4464, 0.3102, 0.221], ["O", "4a", 0.0461, 0.129, 0.6849], ["O", "4a", 0.0809, 0.3419, 0.4442], ["O", "4a", 0.1572, 0.0764, 0.2973], ["O", "4a", 0.2533, 0.4066, 0.763], ["O", "4a", 0.2732, 0.3373, 0.1028], ["O", "4a", 0.2905, 0.0714, 0.6324], ["O", "4a", 0.3014, 0.4433, 0.5282], ["O", "4a", 0.3525, 0.2845, 0.6601], ["O", "4a", 0.3748, 0.0365, -0.0032], ["O", "4a", 0.438, 0.127, 0.504], ["O", "4a", 0.4612, 0.2114, 0.1761], ["O", "4a", 0.5084, 0.3209, 0.4206]], "relaxed_in": "PBE", "starting_structure": "a calculated one from the Materials Project", "before_relaxation": {"space_group": "Cc", "cell": {"a": 10.587, "b": 14.959, "c": 9.133, "beta": 125.32}, "sites": [["Pb", "4a", 0, 0.0028, 0], ["Pb", "4a", 0.0849, 0.427, 0.8633], ["Pb", "4a", 0.1113, 0.2498, 0.2033], ["Bi", "4a", 0.339, 0.1659, 0.8565], ["P", "4a", 0.2539, 0.3718, 0.611], ["P", "4a", 0.3186, 0.0629, 0.4808], ["P", "4a", 0.4476, 0.31, 0.2259], ["O", "4a", 0.0512, 0.1249, 0.7032], ["O", "4a", 0.0855, 0.3457, 0.4472], ["O", "4a", 0.168, 0.0782, 0.293], ["O", "4a", 0.2547, 0.4061, 0.771], ["O", "4a", 0.2728, 0.3321, 0.095], ["O", "4a", 0.2838, 0.076, 0.6251], ["O", "4a", 0.3099, 0.4476, 0.5456], ["O", "4a", 0.3568, 0.2863, 0.668], ["O", "4a", 0.3775, 0.0361, 0.0036], ["O", "4a", 0.448, 0.1262, 0.515], ["O", "4a", 0.4724, 0.2127, 0.1838], ["O", "4a", 0.4931, 0.3193, 0.42]]}}, "values": {"volume_Å3_per_atom": 15.58, "density_g_per_cm3": 6.26, "formation_energy_eV_per_atom": -1.904, "band_gap_eV": 3.64, "least_direct_gap_eV": 3.72, "magnetic_order": "none"}, "notes_on_the_results": {"notes": ["Relaxed Pb₃Bi(PO₄)₃: space group Cc, 38 atoms in the primitive cell, 15.58 Å³ per atom, 6.26 g/cm³", "Neighbours: Pb1, Pb2 and Pb3 have 6 O at 2.38 to 2.81 Å [more O from 3.35 Å]. Bi has 6 O (3 at 2.24 to 2.27 and 3 at 2.55 to 2.57 Å). P1, P2 and P3 have 4 O at 1.54 to 1.58 Å. O1, O8 and O11 have 1 P at 1.56 to 1.57 Å, 1 Pb at 2.48 to 2.54 Å and 1 Bi at 2.55 to 2.57 Å. O2, O6 and O9 have 1 P at 1.57 to 1.58 Å, 1 Bi at 2.24 to 2.27 Å (P–O–Bi 142 to 145°) and 1 Pb at 2.75 to 2.81 Å. O3, O4 and O10 have 1 P at 1.54 to 1.55 Å and 2 Pb at 2.42 to 2.74 Å. O5, O7 and O12 have 1 P at 1.55 Å and 2 Pb (1 at 2.38 to 2.40 and 1 at 2.72 to 2.73 Å). The shortest Pb–Pb distance is 3.98 Å.", "Formation energy: −1.904 eV per atom, from fcc Pb (space group Fm-3m), rhombohedral Bi (space group R-3m), black P (space group Cmce; measured enthalpies usually start from red P or else from white P, which lies higher) and O₂ molecules.", "Magnetism: no moments survive from a start with parallel spins.", "Band gap (PBE): 3.64 eV, indirect, from the zone-boundary point k = (1, 0, −0.5) to a point near k = (0.09, 0.47, 0.14). The least direct gap is 3.72 eV, at a point near k = (0.07, 1, −0.46). Spin–orbit coupling, which is left out, may narrow this gap. In our tests on 266 insulators with bismuth, pooled over methods from PBE and r²SCAN to hybrids and G₀W₀, it took 0.45 eV off the gap in the median, and up to 1.7. Here k is in the reciprocal axes of the conventional cell."]}, "run_times": {"this_calculation": ["The learned potential PET-MAD, first guess at the structure, which DFT may not use (38 atoms): 12 s on 4 vCPUs (Intel Xeon).", "VASP, PBE single point, 2 runs (38 atoms): 4.2 min (36 k-points) and 8.1 min (2×2×2 k-mesh, spin-polarised, light settings) on 32 vCPUs (AMD EPYC).", "The learned potential PET-OMat, finite-difference Hessian to precondition DFT's relaxation (38 atoms): 15 s on 4 vCPUs (Intel Xeon).", "VASP, PBE relaxation (38 atoms, 2×2×2 k-mesh, 5 steps): 8.7 min on 32 vCPUs (AMD EPYC).", "VASP, PBE single point with band energies (38 atoms, 3×3×3 k-mesh, bands at 142 k-points): 21 min on 32 vCPUs (AMD EPYC).", "Together these used 22 vCPU-hours."]}}